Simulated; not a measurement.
{"formula": "Li4Y3PuSe8", "space_group": "R-3m", "property": "refractive index and optical absorption", "method": {"name": "r²SCAN by independent particles, moved to HSE06's gap, without excitons, local fields, phonons or spin–orbit coupling", "program": "dft", "known_error": "We have no test on magnets, and in our tests on 54 other crystals with direct gaps over 1.2 eV, it missed the refractive index measured below the gap by 3% on average."}, "notes": ["Spin–orbit coupling, which is left out, splits a partly filled f shell, and may change the gap and this spectrum markedly.", "The onsets share the error of HSE06's gap. We have no test on such magnets, and in our tests on four magnetic dioxides of actinides HSE06 missed the measured gap by 0.3 eV on average.", "The remaining notes are on the crystal's structure and ground state.", "A partly filled 5f shell has several states in r²SCAN, and a calculation can end in one that is up to 0.1 eV per atom above the lowest, with another gap and another ranking of the magnetic orders.", "r²SCAN puts the filled 5f levels of plutonium too high and the empty ones too low, so the real gap may be much wider than r²SCAN's.", "With spin–orbit coupling a gap in r²SCAN is usually too narrow, so it needn't be nearer the real one than the gap without.", "r²SCAN can choose the wrong magnetic order, or give one to a crystal that really has none."], "caution": "Some of these results are doubtful; see the notes after them.", "values": {"refractive_index_at_long_wavelengths": 2.4, "electronic_permittivity": 5.75, "refractive_index_at_589_nm": 2.57, "refractive_index_at_589_nm_by_polarisation": {"across c": 2.64, "along c": 2.43}, "birefringence_at_long_wavelengths": 0.131, "birefringence_at_589_nm": 0.22, "abbe_number": null, "onset_of_direct_absorption_at_1_per_μm_eV": 2.34, "onset_above_band_gap_eV": 0.22, "onset_of_direct_absorption_at_10_per_μm_eV": 3.62, "direct_absorption_at_589_nm_per_μm": 0, "efficiency_of_an_ideal_solar_cell_0.5_μm_thick_by_direct_absorption_percent": 13.9}, "structure": {"cell": {"a": 8.185, "c": 19.455}, "sites": [["Li", "3a", 0, 0, 0], ["Li", "9e", 0.5, 0, 0], ["Y", "9d", 0.5, 0, 0.5], ["Pu", "3b", 0, 0, 0.5], ["Se", "6c", 0, 0, 0.2505], ["Se", "18h", 0.1641, 0.8359, 0.0824]], "relaxed_in": "r²SCAN", "starting_structure": "a calculated one from the Alexandria database"}, "ground_state": {"method": "r²SCAN", "program": "dft", "energy_above_hull_meV_per_atom": 1, "magnetic_order": "antiferromagnetic", "kind_of_order_is_decided_in_this_method": false}, "notes_on_the_results": {"notes": ["Every transition is moved up by 1.10 eV, which makes the least direct gap 2.12 eV, as in HSE06. That is also its band gap. The calculated cell, of 32 atoms, is nearly 8 copies of a smaller one, whose bands it folds together, so the least direct gap here may be an indirect gap of that smaller cell.", "The transition across r²SCAN's least direct gap is forbidden or nearly so: its Kane energy 2|p|²/m is under 0.01 eV. The first transition at that point whose mean Kane energy is 1 eV or more lies 2.36 eV higher.", "Some polarisation reaches 1 per μm at 2.32 eV, and at 2.76 eV all of them do, a spread of 0.44 eV. By axis, it is first reached at 2.32 eV across c and 2.73 eV along c. In between, the strongest absorption falls back to 1.5 per μm, at 2.60 eV.", "Up to 9 eV, the mean ε₂, smoothed by 0.1 eV, has peaks of 8.5 at 4.9 eV and 9.2 at 7.2 eV.", "The mean index rises by 0.1148 from 656 to 486 nm, for an Abbe number of 13.7, which doesn't count, since the crystal absorbs at or near those wavelengths.", "Sunlight (AM1.5G) offers 12.2 mA/cm² above the band gap of 2.12 eV, of which a film 500 nm thick on a mirror, with no reflection at its front, absorbs 8.4. With only the radiative loss of a perfect absorber with that gap, a film's efficiency would be 13.9%. That is as uncertain as the absorption near the edge.", "The shift exceeds the gap that it corrects, so the strength of the absorption near the edge is uncertain. Where that absorption is strong, the index is uncertain too, even at long wavelengths. In a magnet one shift for all transitions is crude, and those within an ion's own shell, which colour many such crystals, are missing. Its magnetic order, with its orbitals, has less symmetry than the given structure, and so adds to any difference between polarisations. Domains, or warmth, would average that part out. With Pu, spin–orbit coupling could lower the edge by anything from almost nothing to about 1.2 eV, and no value from this spectrum is corrected for that. If p, d or f levels of Pu form a band edge, spin–orbit coupling mixes them, which can brighten a weak or forbidden transition, though not one that parity forbids, and can shrink the spread between polarisations. r²SCAN misplaces the f levels of Pu, so the transitions from or to them are unreliable.", "The order of its spins splits polarisations that the given structure makes alike, so the spread of the onsets is unsure, and the birefringence may owe something to that order.", "The remaining notes are on the crystal's structure and ground state.", "The ground state's moments on plutonium are the spins alone, without the orbital moments that spin–orbit coupling brings. The real moments on plutonium, and their order, may be quite different, or they may vanish.", "The magnetic order is undecided, since the lowest states are too close to rank with confidence. The spins lie 8.0 Å or more apart and hardly couple, so they would be paramagnetic at all but the lowest temperatures.", "A distortion to a lower symmetry strains the crystal by up to 0.2%, which is averaged out in the structure that is given.", "The ground state's band edges weren't searched for again with spin–orbit coupling, so its gap with that may be too wide."]}, "run_times": {"this_property": ["HSE06 single point with band energies, 2 runs (32 atoms, 15 k-points, bands at 6 k-points, spin-polarised): 25 to 33 min each on 32 vCPUs (Intel Xeon).", "PBEsol+U single point, 2 runs (32 atoms, 4 k-points, spin-polarised): 39 to 62 s each on 4 vCPUs (Intel Xeon).", "PBEsol+U search for the lowest filling of the orbitals (32 atoms, 4 k-points, spin-polarised, light settings): 9.8 min on 4 vCPUs (Intel Xeon).", "r²SCAN single point with independent-particle optics, 2 runs (32 atoms, 64 k-points, spin-polarised): 4.1 min (1 k-point for the optics, 101 empty bands) and 2.0 h (193 empty bands, k·p interpolation between the k-points) on 16 vCPUs (Intel Xeon).", "Together these used 65 vCPU-hours."]}}